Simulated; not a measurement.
{"subject": "a clean grain boundary", "material": "Nb (bcc)", "boundary": "Σ31 (651)[-111] symmetric tilt boundary", "method": "Plane-wave PAW DFT in our DFT code, at 0 K, without vibrations or spin–orbit coupling. The cell is a periodic bicrystal of 64 atoms, with two equivalent boundaries about 14 Å apart. r²SCAN relaxed its atoms (to 0.01 eV/Å, from a shaken start in place of the program's test for saddles) and its third vector, with the other two held at r²SCAN's bulk lattice. The boundary's energy is the bicrystal's excess over the perfect crystal, on the same k-points in the plane. The work of separation is the energy to part one boundary into two faces in the same repeat, so it has no plastic work and no larger reconstruction. The faces are as the cut leaves them, and may keep part of the boundary. r²SCAN relaxed the faces on a coarser mesh, and their energy is on the bicrystal's. The values in PBEsol and RPBE are single points on r²SCAN's structures, scaled evenly to each method's own bulk volume. The bicrystal's mesh has 78 k-points, a Gaussian smearing of 0.15 eV is extrapolated to none, and the smooth cutoff's middle is 450 eV in r²SCAN, 450 eV in PBEsol and 450 eV in RPBE. The search for lower electronic states was on for these energies.", "search": "Potentials only proposed the structures. 6,237 trials, many with annealing, varied the grains' slide and the boundary's number of atoms, in repeats of up to 2 coincidence cells. Most ran on the learned potential NEP89, and the learned potential PET-MAD ranked the best. The first two searches, which were independent, ended on the same energy. r²SCAN relaxed 5 candidates, and this is the lowest that ended soundly, or the simplest within 0.003 J/m² plus 0.7% of it. The cut is the weakest that the potential found among 52 flat and wavy ones.", "lab_check": "This sort missed its lab check, of clean boundaries in metals. The median of three of our higher-energy boundaries stood for a polycrystal. The energies were measured hot, and ours are at 0 K. Works of separation are unchecked.", "our_tests": "These are of samples from all our crystals. Of 62 boundaries searched again, about three times as long and from other seeds, 4 fell by 3 to 5% in energy and no other by over 1%. In 30, grains 1.7 times as thick changed the energy by 1.3% on average (at most 6.5%), and the excess volume by 0.03 Å (10% of its mean). Relaxing 13 again, with no symmetry and the program's own tolerances and test for saddles, left 12 within 0.5%, while one grain of the other transformed. On six, VASP's r²SCAN was within 3% of our DFT code's in the work of separation, and in the energy within 4%, or 0.003 J/m² for a twin of 0.02.", "doubts": ["Some of these results are doubtful; see the notes after them."], "geometry": {"relation": "The upper grain is the lower one turned by 180° about the boundary's normal.", "disorientation_deg": 17.9, "lower_grain's_directions": {"x": "[-111]", "y": "[4 -7 11]"}, "r²SCAN_lattice_constants_A": [3.303, 3.303, 3.303], "in_series": ["symmetric tilt about [-111], at 17.9° (the tilt angle, which is 0° on (110))"]}, "boundary_energy_J_m2": {"r²SCAN": 0.813, "PBEsol": 0.895, "RPBE": 0.804}, "work_of_separation_J_m2": {"r²SCAN": 3.87, "PBEsol": 4.02, "RPBE": 3.31}, "agreement": "The methods agree on the sign of the boundary's energy, and span 11% of r²SCAN's value. The methods agree on the sign of the work of separation, and span 18% of r²SCAN's value.", "r²SCAN_plain_faces": {"about": "r²SCAN relaxed the perfect crystal's slab, 14 Å thick or more and in its smallest repeat, at the flat cut on this plane that the potential found weakest. Where the grains' planes differ, it's the mean of their two slabs. The work to those faces is the work of that cleaving less the boundary's energy.", "work_of_cleaving_the_perfect_crystal_J_m2": 4.68, "work_of_separation_to_those_faces_J_m2": 3.87}, "r²SCAN_form": {"about": "A bond joins atoms within 3.99 Å. An atom is disturbed if its nearest shells, of twelve or more atoms, lie, as a root mean square, over a tenth of the shortest bond from their places in either grain. A hole's radius is the distance from its middle to the nearest nucleus. Counts are for one boundary.", "excess_volume_A3_per_A2": 0.08, "repeat_in_coincidence_cells": 1, "repeat's_area_A2": 43.0, "the_boundary's_plane_is": "no mirror or glide plane", "disturbed_atoms_per_nm2": 32.6, "net_bonds_missing_per_nm2": 0.0, "bonds_cut_in_separation_per_nm2": 55.9, "shortest_distances_A": {"bicrystal": {"Nb–Nb": 2.56}, "bulk": {"Nb–Nb": 2.86}}, "roomiest_hole's_radius_A": {"bicrystal": 2.03, "bulk": 1.85}}, "r²SCAN_sites": {"about": "The 12 most disturbed of the boundary's unlike sites, and then the bulk's.", "columns": ["element", "height_over_the_boundary_A", "in_each_repeat", "bonds", "shortest_bond_A", "mean_bond_A", "voronoi_volume_A3", "bader_charge_e"], "rows": [["Nb", 1.64, 1, 13, 2.56, 3.01, 17.3, -0.13], ["Nb", -1.66, 1, 13, 2.58, 2.99, 17.1, -0.13], ["Nb", 0.41, 1, 13, 2.56, 3.0, 17.3, -0.12], ["Nb", -0.44, 1, 13, 2.56, 3.01, 17.5, -0.12], ["Nb", 0.52, 1, 15, 2.82, 3.18, 19.7, 0.08], ["Nb", -0.58, 1, 15, 2.8, 3.16, 19.5, 0.11], ["Nb", 1.99, 1, 15, 2.77, 3.17, 19.5, 0.08], ["Nb", -2.07, 1, 15, 2.8, 3.17, 19.5, 0.08], ["Nb", 1.84, 1, 14, 2.77, 3.05, 18.0, -0.01], ["Nb", -1.87, 1, 14, 2.78, 3.03, 17.6, 0.01], ["Nb", -1.9, 1, 14, 2.78, 3.07, 18.2, 0.01], ["Nb", 3.6, 1, 14, 2.61, 3.07, 17.9, -0.03], ["Nb", "bulk", null, 14, 2.86, 3.05, 18.0, 0.0]]}, "r²SCAN_other_forms": [{"repeat_in_coincidence_cells": 1, "boundary_energy_J_m2": 0.872, "excess_volume_A3_per_A2": 0.08}], "r²SCAN_structure": {"about": "The relaxed bicrystal, in Cartesian Å. One boundary lies at z = 13.51, and the other at about 0.", "cell": [[2.861, 0.0, 0.0], [-0.954, 15.018, 0.0], [0.0, 0.0, 27.019]], "atoms": ["Nb -0.36 14.59 0.41", "Nb 2.41 2.29 0.49", "Nb 1.43 4.93 0.52", "Nb 0.09 7.23 1.64", "Nb 2.04 9.90 1.84", "Nb 1.22 12.54 1.99", "Nb 1.39 0.48 2.66", "Nb 0.35 3.21 2.90", "Nb 2.09 5.73 3.60", "Nb 1.15 8.38 4.09", "Nb 0.24 11.01 4.29", "Nb -0.62 13.62 4.61", "Nb 2.25 1.35 5.01", "Nb 1.20 4.06 5.54", "Nb 0.20 6.74 6.19", "Nb 2.12 9.35 6.58", "Nb 1.26 11.94 6.81", "Nb 0.34 14.58 7.06", "Nb 0.28 2.33 7.47", "Nb 2.12 5.05 8.16", "Nb 1.16 7.73 8.76", "Nb 0.27 10.28 9.12", "Nb -0.61 12.88 9.27", "Nb 2.21 0.58 9.42", "Nb 1.21 3.31 10.03", "Nb 0.13 5.92 10.73", "Nb 2.13 8.70 11.44", "Nb 1.30 11.37 11.61", "Nb 0.36 13.98 11.63", "Nb 0.39 1.63 11.85", "Nb 1.97 3.92 12.93", "Nb 0.88 6.62 13.07", "Nb 2.27 0.43 13.92", "Nb -0.50 12.73 14.00", "Nb 0.48 10.09 14.03", "Nb 1.82 7.79 15.15", "Nb -0.14 5.12 15.35", "Nb 0.68 2.47 15.50", "Nb 0.52 14.54 16.17", "Nb 1.56 11.81 16.41", "Nb -0.18 9.29 17.11", "Nb 0.76 6.64 17.60", "Nb 1.67 4.01 17.80", "Nb 2.53 1.40 18.12", "Nb -0.34 13.66 18.52", "Nb 0.71 10.96 19.05", "Nb 1.71 8.28 19.70", "Nb -0.21 5.67 20.08", "Nb 0.64 3.08 20.32", "Nb 1.57 0.43 20.57", "Nb 1.63 12.69 20.98", "Nb -0.21 9.96 21.67", "Nb 0.75 7.29 22.26", "Nb 1.63 4.74 22.63", "Nb 2.52 2.14 22.78", "Nb -0.30 14.44 22.93", "Nb 0.70 11.71 23.54", "Nb 1.78 9.10 24.24", "Nb -0.22 6.31 24.95", "Nb 0.61 3.65 25.12", "Nb 1.54 1.03 25.14", "Nb 1.51 13.39 25.36", "Nb -0.06 11.09 26.44", "Nb 1.02 8.40 26.58"]}, "notes_on_the_results": {"doubts": ["The grains are distorted even in their middles (an atom's neighbours lie up to 0.15 Å from their places), so the two boundaries interact. ", "Its other forms may differ from it only in their grains' thickness.", "In r²SCAN the cleaved cell is spin-polarised."]}, "run_times": ["search for the boundary's low forms, on the learned potential NEP89 (in LAMMPS) and the learned potential PET-MAD, 2 runs: 739 to 849 s each on 16 vCPUs (Intel Xeon).", "r²SCAN relaxation of the bulk, in our DFT code (1 atoms): 16 s on 16 vCPUs (AMD EPYC).", "r²SCAN relaxation of one form of the boundary, with single points of it and of the perfect crystal, in our DFT code, 5 runs (58 to 64 atoms): 358 to 733 s each on 16 vCPUs (AMD EPYC 9755, Intel Xeon).", "r²SCAN single points of the bicrystal and the perfect crystal, in our DFT code, 2 runs (58 to 64 atoms): 530 to 1,161 s each on 16 vCPUs (AMD EPYC, Intel Xeon).", "search for the weakest cut, on the learned potential PET-MAD (64 atoms): 49 s on 16 vCPUs (AMD EPYC).", "r²SCAN relaxation and single point of the cleaved cell, in our DFT code, 2 runs (34 to 64 atoms): 1,032 to 2,483 s each on 16 vCPUs (Intel Xeon).", "PBEsol relaxation of the bulk, in our DFT code (1 atoms): 12 s on 16 vCPUs (AMD EPYC).", "PBEsol single points of the bicrystal and the perfect crystal, in our DFT code (64 atoms): 921 s on 16 vCPUs (Intel Xeon).", "PBEsol single point of the cleaved cell, in our DFT code (64 atoms): 835 s on 16 vCPUs (Intel Xeon).", "RPBE relaxation of the bulk, in our DFT code (1 atoms): 12 s on 16 vCPUs (AMD EPYC).", "RPBE single points of the bicrystal and the perfect crystal, in our DFT code (64 atoms): 460 s on 16 vCPUs (Intel Xeon).", "RPBE single point of the cleaved cell, in our DFT code (64 atoms): 1,033 s on 16 vCPUs (Intel Xeon).", "search for the perfect crystal's weakest flat cut, on the learned potential PET-MAD (34 atoms): 27 s on 8 vCPUs (AMD EPYC)."]}